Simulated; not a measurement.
{"formula": "Cs3Np2ZrSe6", "space_group": "C2/m", "property": "altermagnetism and spin splitting", "method": {"name": "r²SCAN+rVV10", "program": "dft", "known_error": "Its classing of a given order agreed with a second analysis for all 137 antiferromagnets in our tests, so it is as sure as the calculated order and structure."}, "notes": ["These values belong to the calculated collinear order, which may well not be the real one, and another order would have others.", "The values leave out spin–orbit coupling.", "The remaining notes are on the crystal's structure and ground state.", "A partly filled 5f shell has several states in r²SCAN, and a calculation can end in one that is up to 0.1 eV per atom above the lowest, with another gap and another ranking of the magnetic orders. In our tests, r²SCAN's volumes for metals with moments on uranium, plutonium or americium ran from 6% too small to 15% too large.", "The moments on neptunium are the spins alone, without the orbital moment, which opposes the spin and is usually as large or larger. The real moments on neptunium, and their order, may be quite different, and in many such metals they vanish.", "DFT can miss strong correlation in the 5f bands of neptunium, so the real states at the Fermi level may be quite different.", "r²SCAN+rVV10 can give a metal moments that are too large, or that the real one lacks, and can choose the wrong order."], "caution": "The crystal's structure or ground state is in some doubt; see the notes after the results.", "values": {"is_altermagnet": false, "largest_spin_moment_within_a_sphere_μB": 3.76}, "structure": {"cell": {"a": 7.316, "b": 12.578, "c": 8.67, "beta": 105.95}, "sites": [["Cs", "2a", 0, 0, 0], ["Cs", "4g", 0, 0.33, 0], ["Np", "4h", 0, 0.1697, 0.5], ["Zr", "2d", 0, 0.5, 0.5], ["Se", "4i", 0.2494, 0, 0.687], ["Se", "8j", 0.223, 0.3418, 0.6888]], "relaxed_in": "r²SCAN+rVV10", "starting_structure": "a calculated one from the Alexandria database"}, "ground_state": {"method": "r²SCAN+rVV10", "program": "dft", "energy_above_hull_meV_per_atom": 43, "magnetic_order": "antiferromagnetic", "kind_of_order_is_decided_in_this_method": false}, "notes_on_the_results": {"notes": ["In the calculated order, spins are parallel out to 8.47 Å, and opposed in all of the Zr–Zr pairs at 8.67 Å and in all of the Np–Np pairs at 8.67 Å. The real crystal's pattern can be another.", "It isn't an altermagnet, since a translation takes one spin's atoms to the other's, which makes the two spins' bands the same at every k-point. None of the orders that were searched is one.", "The remaining notes are on the crystal's structure and ground state.", "The magnetic order is undecided, since the lowest states are too close to rank with confidence."]}}